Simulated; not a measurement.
{"formula": "Ac2NTeF", "space_group": "I-4m2", "property": "Bader charges", "method": {"name": "r²SCAN+rVV10, with Bader's analysis of the density", "program": "our DFT code", "known_error": "In our tests on over 100 crystals, our DFT code's and VASP's mean charges of an element differed by 0.01 e in the median, and by about 0.3 e at most, in perchlorates, where our DFT code's match a calculation with all the electrons."}, "notes": ["A Bader charge is not an oxidation state: in a salt it's usually smaller, and in an alloy it also counts how the atoms share the space.", "Our own script averages the atoms' charges, and gives any maximum of the density on a bond between two like atoms of a non-metal or metalloid to those atoms.", "The values leave out spin–orbit coupling.", "The remaining notes are on the crystal's structure and ground state.", "The gap in r²SCAN+rVV10 is typically 20 to 30% too narrow, by our tests."], "structure": {"cell": {"a": 4.244, "c": 13.739}, "sites": [["Ac", "4e", 0, 0, 0.3474], ["N", "2c", 0, 0.5, 0.25], ["Te", "2a", 0, 0, 0], ["F", "2d", 0, 0.5, 0.75]], "relaxed_in": "r²SCAN+rVV10", "starting_structure": "a calculated one from the Alexandria database"}, "values": {"mean_charges_e": {"Ac": 2.05, "N": -1.86, "Te": -1.39, "F": -0.86}, "mean_basin_volumes_Å3": {"Ac": 24.3, "N": 18.2, "Te": 44.9, "F": 12.1}}, "ground_state": {"method": "r²SCAN+rVV10", "program": "our DFT code", "energy_above_hull_meV_per_atom": 0, "magnetic_order": "none"}, "run_times": {"this_property": ["Our DFT code, r²SCAN+rVV10 single point with Bader charges (5 atoms, 288 k-points): 38 s on 4 vCPUs (Intel Xeon)."]}}